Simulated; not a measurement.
{"formula": "CaB6", "space_group": "Pm-3m", "property": "formation and cohesive energy", "units": {"formation energy": "eV per atom", "cohesive energy": "eV per atom"}, "notes": ["The measured volume is a single paper's, mostly at room temperature, and other papers' can differ from it by 1 or 2%.", "These energies are for 0 K, without zero-point motion, and without spin–orbit coupling unless their method names it.", "The starting structure is a measured one from the Crystallography Open Database, with 7 atoms in the primitive cell.", "A method without structure_from relaxed the crystal itself. Its time sums all of its runs on this crystal, with any search of magnetic orders. A method with structure_from starts from that ground state, whose runs its time leaves out, and so does one with relaxed_again_from, which then relaxes the crystal by its own method. Runs on elements and free atoms, which many crystals share, are mostly left out too. Machines differ, so like runs' times can differ severalfold. K-points are counted before symmetry."], "calculated": {"the local density approximation": [{"method": "LDA", "program": "our DFT code", "notes": ["Its PAW files were made for PBE, and in tests two programs' LDA formation energies typically differed by 0.01 eV per atom, and by 0.02 in oxides."], "values": {"formation energy": -0.405}, "volume_above_measured_percent": -4.4, "vCPU_hours": 0.037, "longest_run": "Our DFT code, LDA single point with band energies (7 atoms, 500 k-points, bands at 389 k-points): 8 s on 4 vCPUs (Intel Xeon)"}], "GGAs": [{"method": "AM05", "program": "VASP 6.6.1", "values": {"formation energy": -0.376}, "volume_above_measured_percent": -1.6}, {"method": "BLYP", "program": "our DFT code", "values": {"formation energy": -0.481}, "volume_above_measured_percent": 1.1, "vCPU_hours": 0.047, "longest_run": "Our DFT code, BLYP relaxation (7 atoms, 500 k-points, 4 steps): 7 s on 4 vCPUs (Intel Xeon)"}, {"method": "PBE", "program": "our DFT code", "values": {"formation energy": -0.409}, "volume_above_measured_percent": -0.2, "vCPU_hours": 0.044, "longest_run": "Our DFT code, PBE single point with band energies (7 atoms, 686 k-points, bands at 347 k-points): 6 s on 4 vCPUs (Intel Xeon)"}, {"method": "PBEsol", "program": "our DFT code", "values": {"formation energy": -0.392}, "volume_above_measured_percent": -1.7, "vCPU_hours": 0.041, "longest_run": "Our DFT code, PBEsol single point with band energies (7 atoms, 500 k-points, bands at 347 k-points): 6 s on 4 vCPUs (Intel Xeon)"}, {"method": "revPBE", "program": "our DFT code", "values": {"formation energy": -0.409}, "volume_above_measured_percent": 1.6, "vCPU_hours": 0.043, "longest_run": "Our DFT code, revPBE single point with band energies (7 atoms, 500 k-points, bands at 340 k-points): 7 s on 4 vCPUs (Intel Xeon)"}, {"method": "RPBE", "program": "our DFT code", "values": {"formation energy": -0.409}, "volume_above_measured_percent": 2.1, "vCPU_hours": 0.057, "longest_run": "Our DFT code, RPBE single point with band energies (7 atoms, 500 k-points, bands at 340 k-points): 9 s on 4 vCPUs (Intel Xeon)"}], "GGAs with dispersion forces": [{"method": "BEEF-vdW", "program": "VASP 6.6.1", "values": {"formation energy": -0.418}, "volume_above_measured_percent": 0.1}, {"method": "optB86b-vdW", "program": "VASP 6.6.1", "values": {"formation energy": -0.422}, "volume_above_measured_percent": -1.0}, {"method": "optB88-vdW", "program": "VASP 6.6.1", "values": {"formation energy": -0.452}, "volume_above_measured_percent": -1.0}, {"method": "PBE+D3", "program": "our DFT code", "values": {"formation energy": -0.418}, "volume_above_measured_percent": -2.5, "vCPU_hours": 0.046, "longest_run": "Our DFT code, PBE+D3 single point with band energies (7 atoms, 500 k-points, bands at 388 k-points): 7 s on 4 vCPUs (Intel Xeon)"}, {"method": "rev-vdW-DF2", "program": "VASP 6.6.1", "values": {"formation energy": -0.414}, "volume_above_measured_percent": -1.3}, {"method": "revPBE+D3", "program": "our DFT code", "values": {"formation energy": -0.42}, "volume_above_measured_percent": -2.9, "vCPU_hours": 0.04, "longest_run": "Our DFT code, revPBE+D3 relaxation (7 atoms, 256 k-points, 6 steps): 7 s on 4 vCPUs (AMD EPYC)"}, {"method": "rVV10", "program": "VASP 6.6.1", "values": {"formation energy": -0.435}, "volume_above_measured_percent": -0.6}, {"method": "vdW-DF-cx", "program": "VASP 6.6.1", "values": {"formation energy": -0.409}, "volume_above_measured_percent": -0.7}, {"method": "vdW-DF2", "program": "VASP 6.6.1", "values": {"formation energy": -0.485}, "volume_above_measured_percent": 0.6}, {"method": "vdW-DF3-opt2", "program": "VASP 6.6.1", "values": {"formation energy": -0.412}, "volume_above_measured_percent": -1.7}], "meta-GGAs": [{"method": "LAK", "program": "VASP 6.6.1", "values": {"formation energy": -0.467}, "volume_above_measured_percent": -0.2}, {"method": "MS2", "program": "VASP 6.6.1", "values": {"formation energy": -0.416}, "volume_above_measured_percent": -1.5}, {"method": "revTPSS", "program": "VASP 6.6.1", "notes": ["In our tests this functional took one or more elements, which it isn't run on, to energies that seem too low by over 0.1 eV per atom. A compound could do the same."], "values": {"formation energy": -0.413}, "volume_above_measured_percent": -1.4}, {"method": "r²SCAN", "program": "our DFT code", "values": {"formation energy": -0.477, "cohesive energy": 6.08}, "volume_above_measured_percent": -0.9, "vCPU_hours": 0.054, "longest_run": "Our DFT code, r²SCAN single point with band energies (7 atoms, 686 k-points, bands at 346 k-points): 12 s on 4 vCPUs (Intel Xeon)"}, {"method": "r²SCAN", "program": "VASP 6.6.1", "values": {"formation energy": -0.48, "cohesive energy": 6.06}, "volume_above_measured_percent": -1.1}, {"method": "r²SCAN+D3", "program": "our DFT code", "values": {"formation energy": -0.481}, "volume_above_measured_percent": -2.0, "vCPU_hours": 0.057, "longest_run": "Our DFT code, r²SCAN+D3 relaxation (7 atoms, 9×9×9 k-mesh, 5 steps): 11 s on 4 vCPUs (AMD EPYC)"}, {"method": "r²SCAN+D4", "program": "our DFT code", "values": {"formation energy": -0.472}, "volume_above_measured_percent": -1.8, "vCPU_hours": 0.043, "longest_run": "Our DFT code, r²SCAN+D4 single point with band energies (7 atoms, 686 k-points, bands at 346 k-points): 9 s on 4 vCPUs (Intel Xeon)"}, {"method": "r²SCAN+rVV10", "program": "our DFT code", "values": {"formation energy": -0.473, "cohesive energy": 6.19}, "volume_above_measured_percent": -1.3, "vCPU_hours": 0.069, "longest_run": "Our DFT code, r²SCAN+rVV10 relaxation (7 atoms, 256 k-points, 5 steps): 12 s on 4 vCPUs (AMD EPYC)"}, {"method": "SCAN", "program": "VASP 6.6.1", "values": {"formation energy": -0.457}, "volume_above_measured_percent": -1.7}], "hybrid functionals": [{"method": "B3LYP", "program": "our DFT code", "values": {"formation energy": -0.499}, "volume_above_measured_percent": -0.3, "vCPU_hours": 0.25, "longest_run": "Our DFT code, B3LYP relaxation (7 atoms, 256 k-points, 7 steps): 18 s on 16 vCPUs (AMD EPYC)"}, {"method": "HSE06", "program": "our DFT code", "values": {"formation energy": -0.43}, "volume_above_measured_percent": -1.1, "vCPU_hours": 0.19, "longest_run": "Our DFT code, HSE06 relaxation (7 atoms, 256 k-points, 5 steps): 12 s on 16 vCPUs (AMD EPYC)"}, {"method": "HSE06+D3", "program": "our DFT code", "values": {"formation energy": -0.453}, "volume_above_measured_percent": -3.5, "vCPU_hours": 0.25, "longest_run": "Our DFT code, HSE06+D3 relaxation (7 atoms, 256 k-points, 5 steps): 13 s on 16 vCPUs (AMD EPYC)"}, {"method": "HSEsol", "program": "our DFT code", "values": {"formation energy": -0.422}, "volume_above_measured_percent": -2.1, "vCPU_hours": 0.4, "longest_run": "Our DFT code, HSEsol relaxation (7 atoms, 256 k-points, 4 steps): 28 s on 16 vCPUs (Intel Xeon)"}, {"method": "PBE0", "program": "our DFT code", "values": {"formation energy": -0.434}, "volume_above_measured_percent": -1.1, "vCPU_hours": 0.21, "longest_run": "Our DFT code, PBE0 single point with band energies (7 atoms, 256 k-points, bands at 2 k-points): 17 s on 16 vCPUs (AMD EPYC)"}, {"method": "r²SCAN0", "program": "our DFT code", "values": {"formation energy": -0.482}, "volume_above_measured_percent": -1.5, "vCPU_hours": 0.21, "longest_run": "Our DFT code, r²SCAN0 relaxation (7 atoms, 256 k-points, 5 steps): 20 s on 16 vCPUs (Intel Xeon)"}, {"method": "r²SCANh", "program": "our DFT code", "values": {"formation energy": -0.479}, "volume_above_measured_percent": -1.2, "vCPU_hours": 0.24, "longest_run": "Our DFT code, r²SCANh relaxation (7 atoms, 256 k-points, 5 steps): 13 s on 16 vCPUs (AMD EPYC)"}]}, "without_a_value": [{"methods": ["OFR2 in VASP"], "why": "Our set-up doesn't run it."}]}